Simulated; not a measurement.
{"formula": "C15H17FN2O5", "space_group": "P2_1", "property": "refractive index and optical absorption", "method": {"name": "r²SCAN+rVV10 by independent particles, moved to HSE06's gap, without excitons, local fields, phonons or spin–orbit coupling", "program": "dft", "known_error": "In our tests on three crystals of molecules or rare-gas atoms the refractive index was 6 to 9% too high, partly because their relaxed cells are denser than the measured ones."}, "notes": ["Local fields, which are strong in a molecule or a molecular ion, would lower the index most along its bonds, and can halve the birefringence, though they hardly changed a carbonate's.", "The onsets rest on HSE06's gap, which is too narrow in such crystals, and leave out excitons, which lower a real edge and so take back much of that error, or reverse it. In our two tests, that gap lay 0.3 and 0.4 eV above the measured edge of absorption.", "The remaining notes are on the crystal's structure and ground state.", "In a crystal of molecules, the gap in r²SCAN+rVV10 was typically 35 to 45% narrower than by G₀W₀ in our tests."], "caution": "Some of these results are doubtful; see the notes after them.", "structure": {"cell": {"a": 6.111, "b": 8.772, "c": 13.764, "beta": 100.07}, "sites": [["C", "2a", 0.0128, 0, 0.3568], ["C", "2a", 0.0311, 0.5116, 0.1269], ["C", "2a", 0.041, 0.5289, 0.3275], ["C", "2a", 0.0594, 0.5518, 0.4363], ["C", "2a", 0.0865, 0.1315, 0.7361], ["C", "2a", 0.0911, 0.1244, 0.8372], ["C", "2a", 0.1379, 0.5753, 0.7285], ["C", "2a", 0.1553, 0.4056, 0.1874], ["C", "2a", 0.1597, 0.415, 0.2885], ["C", "2a", 0.2753, 0.6298, 0.4912], ["C", "2a", 0.3336, 0.6381, 0.6837], ["C", "2a", 0.3291, 0.544, 0.5891], ["C", "2a", 0.383, 0.8843, 0.1441], ["C", "2a", 0.4611, 0.6225, 0.9223], ["C", "2a", 0.4618, 0.5187, 0.8339], ["H", "2a", 0.0781, 0.1237, 0.5498], ["H", "2a", 0.0525, 0.6612, 0.7654], ["H", "2a", 0.1203, 0.9129, 0.3336], ["H", "2a", 0.1163, 0.0881, 0.399], ["H", "2a", 0.1807, 0.2189, 0.7062], ["H", "2a", 0.1843, 0.2068, 0.8863], ["H", "2a", 0.2481, 0.3179, 0.1571], ["H", "2a", 0.2575, 0.3334, 0.3367], ["H", "2a", 0.2519, 0.752, 0.4973], ["H", "2a", 0.2118, 0.9244, 0.1271], ["H", "2a", 0.3223, 0.7607, 0.669], ["H", "2a", 0.3508, 0.7198, 0.9022], ["H", "2a", 0.4046, 0.5597, 0.9817], ["H", "2a", 0.402, 0.8086, 0.2077], ["H", "2a", 0.3711, 0.1644, 0.0509], ["H", "2a", 0.4857, 0.4836, 0.5922], ["H", "2a", 0.4188, 0.8215, 0.0803], ["O", "2a", 0.0581, 0.4075, 0.4859], ["O", "2a", 0.2443, 0.4647, 0.7965], ["O", "2a", 0.4354, -0.0058, 0.562], ["O", "2a", 0.4702, 0.7131, 0.3715], ["O", "2a", 0.526, 0.6062, 0.7544], ["N", "2a", 0.148, 0.4312, 0.5876], ["N", "2a", 0.4545, 0.6118, 0.4306], ["F", "2a", 0.0299, 0.5045, 0.0287]], "relaxed_in": "r²SCAN+rVV10", "starting_structure": "a measured one from the Crystallography Open Database"}, "values": {"refractive_index_at_long_wavelengths": 1.64, "electronic_permittivity": 2.68, "refractive_index_at_589_nm": 1.66, "refractive_index_at_589_nm_by_polarisation": {"at 4° from a": 1.6, "along b": 1.66, "nearly perpendicular to the ab plane": 1.71}, "birefringence_at_long_wavelengths": 0.103, "birefringence_at_589_nm": 0.111, "abbe_number": 38, "onset_of_direct_absorption_at_1_per_μm_eV": 3.8, "onset_above_band_gap_eV": 0.11, "onset_of_direct_absorption_at_10_per_μm_eV": 6.17, "direct_absorption_at_589_nm_per_μm": 0, "efficiency_of_an_ideal_solar_cell_0.5_μm_thick_by_direct_absorption_percent": 0.3}, "ground_state": {"method": "r²SCAN+rVV10", "program": "dft", "energy_above_hull_meV_per_atom": 368, "magnetic_order": "none"}, "notes_on_the_results": {"notes": ["Every transition is moved up by 1.32 eV, which makes the least direct gap 3.69 eV, as in HSE06. That is also its band gap.", "The transition across r²SCAN+rVV10's least direct gap, at Γ, is weak: its Kane energy 2|p|²/m is 0.01 eV, as a mean over polarisations. The first transition at that point whose mean Kane energy is 1 eV or more lies 2.49 eV higher.", "Some polarisation reaches 1 per μm at 3.70 eV, but from 4.79 to 5.33 eV none does, and only at 5.72 eV do they all. The first polarisation lies along b and the last at 44° from c, 90° apart. In between, the strongest absorption falls back to 0.00 per μm, at 5.26 eV.", "Up to 11 eV, the mean ε₂, smoothed by 0.1 eV, has a peak of 5.7 at 6.4 eV.", "A weaker band lies below the main absorption, and the onset at 1 per μm may be either's.", "The remaining notes are on the crystal's structure and ground state.", "Its volume ends 7% smaller than in the measured structure from which it began. The calculation leaves out thermal and zero-point expansion."]}, "run_times": {"this_property": ["HSE06 single point with band energies (80 atoms, 16 k-points, bands at 4 k-points): 61 s on 32 vCPUs (Intel Xeon).", "r²SCAN+rVV10 single point with independent-particle optics (80 atoms, 30 k-points, 307 bands, k·p interpolation between the k-points): 3.8 min on 16 vCPUs (Intel Xeon).", "r²SCAN+rVV10 single point with independent-particle optics (80 atoms, 30 k-points, 1 k-point for the optics, 102 empty bands): 87 s on 16 vCPUs (Intel Xeon).", "Together these used 2.0 vCPU-hours."]}}